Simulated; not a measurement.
{"formula": "TlMoHBr6", "space_group": "C2", "property": "relaxed structure and formation energy", "method": {"name": "r²SCAN+U+rVV10 (U = 2.7 eV on Mo)", "program": "our DFT code", "known_error": "On oxides and halides with a U in our tests, it missed measured formation enthalpies by 0.03 eV per atom and volumes by 2% on average. Its competing phases and elements may have used any of our builds. Put on one zero, their energies agreed within 0.13 meV per atom in nine of ten, but about one magnetic run in fifty ended in another state."}, "notes": ["DFT took every step of the relaxation. No distortion of lower symmetry was looked for, except any that an order of spins or orbitals brings, so the crystal may be unstable against one.", "The values with spin–orbit coupling rest on a further run, with no atom moved and the spins started along c. All the others leave it out. In our tests on six compounds, our DFT code and VASP differed by 0.01 eV per atom on average in the coupling's effect on the formation energy.", "The hull is built from a list of measured and predicted phases of these elements, in the same method. Most of those were relaxed by a learned potential and then loosely by DFT, which in a few left the potential's cell as it was.", "The energies of the metals with a U, and of O₂, F₂ and Cl₂, each have a shift that is fitted to measured formation enthalpies.", "A label such as Br1 counts that element's sites, in the structure's order.", "Through its 6 Br, Tl shares edges with 3 Mo. Through its 6 Br, Mo shares edges with 3 Tl.", "Our list of phases has no other structure of this formula, so none was compared.", "Its gap is called direct or indirect in the zone of the magnetic cell, which is twice as large as the crystal's primitive cell and folds its bands.", "r²SCAN+U+rVV10 can choose the wrong magnetic order, or give one to a crystal that really has none."], "caution": "Some of these results are doubtful; see the notes after them.", "values": {"formation_energy_eV_per_atom": -0.626, "energy_above_hull_meV_per_atom": 69, "band_gap_eV": 0.61, "gap_is_direct": false, "least_direct_gap_eV": 0.69, "density_g_per_cm3": 4.84, "volume_Å3_per_atom": 29.78, "magnetic_order": "antiferromagnetic", "kind_of_order_is_decided_in_this_method": true, "net_moment_μB_per_formula_unit": 0.0, "formation_energy_with_spin_orbit_eV_per_atom": -0.61, "band_gap_with_spin_orbit_eV": 0.59, "dimensions_of_bonding": 3, "is_polar": true, "nearest_neighbours_Å": {"H–Br": 1.7, "Mo–Br": 2.59, "Tl–Br": 2.87}, "neighbours": {"Tl": "6 Br (2 at 2.87, 2 at 2.94 and 2 at 3.26 Å)", "Mo": "6 Br (2 at 2.59, 2 at 2.60 and 2 at 2.64 Å) [MoBr₆ octahedron]", "H": "2 Br at 1.70 Å (174° apart)", "Br1": "1 H at 1.70 Å, 1 Mo at 2.64 Å and 1 Tl at 3.26 Å (Mo–Br–Tl 91°)", "Br2": "1 Mo at 2.60 Å and 1 Tl at 2.94 Å (Mo–Br–Tl 100°)", "Br3": "1 Mo at 2.59 Å and 1 Tl at 2.87 Å (Mo–Br–Tl 93°)"}, "shortest_distances_of_other_pairs_Å": {"Tl–Mo": 3.95}, "lowest_mixture_of_other_formulas": [{"formula": "MoBr3", "space_group": "R-3", "share_of_atoms": 0.444, "formation_energy_eV_per_atom": -0.895, "structure_is_by_analogy": true}, {"formula": "HBr", "space_group": "Cmc2_1", "share_of_atoms": 0.222, "formation_energy_eV_per_atom": -0.264, "structure_is_from": "the Materials Project"}, {"formula": "Tl2Br3", "space_group": "C2/c", "share_of_atoms": 0.185, "formation_energy_eV_per_atom": -0.826, "structure_is_from": "the Materials Project"}, {"formula": "TlBr3", "space_group": "C2/m", "share_of_atoms": 0.148, "formation_energy_eV_per_atom": -0.577, "structure_is_by_analogy": true}], "energy_above_that_mixture_meV_per_atom": 69}, "structure": {"cell": {"a": 6.924, "b": 12.813, "c": 6.562, "beta": 112.99}, "sites": [["Tl", "2a", 0, 0, 0], ["Mo", "2a", 0, 0.3086, 0], ["H", "2b", 0, 0.3092, 0.5], ["Br", "4c", 0.2131, 0.3018, 0.7438], ["Br", "4c", 0.237, 0.4542, 0.2486], ["Br", "4c", 0.2446, 0.6693, 0.7508]], "relaxed_in": "r²SCAN+U+rVV10 (U = 2.7 eV on Mo)", "before_relaxation": {"source": "a calculated one from the Alexandria database", "space_group": "P1", "cell": {"a": 6.798, "b": 7.399, "c": 7.817, "alpha": 63.53, "beta": 75.55, "gamma": 63.75}, "sites": [["Tl", "1a", 0, 0, 0], ["Mo", "1a", 0.942, 0.3395, 0.3912], ["H", "1a", 0.4329, 0.3505, 0.39], ["Br", "1a", 0.1765, 0.2906, 0.0949], ["Br", "1a", 0.1833, 0.5227, 0.4227], ["Br", "1a", 0.1968, 0.9696, 0.5987], ["Br", "1a", 0.6927, 0.7117, 0.1755], ["Br", "1a", 0.7033, 0.154, 0.3741], ["Br", "1a", 0.7072, 0.4066, 0.681]]}}, "notes_on_the_results": {"notes": ["The crystal's relaxation began in space group P1 with 9 atoms in the primitive cell, and ended within 0.03 Å of the higher symmetry of space group C2.", "Started from a learned potential's guess instead, DFT relaxes the crystal into another form, which isn't clearly lower.", "The formation energy is relative to hcp Tl, Mo's fitted energy, H₂ molecules and solid Br₂.", "Occupations of the d shells' natural orbitals, out of 1 for each spin, with U = 2.7 eV on Mo: Mo, majority 0.98, 0.97, 0.96, 0.42, 0.39 and minority 0.32, 0.30, 0.11, 0.10, 0.09.", "The gap in r²SCAN+U+rVV10 may be too narrow, but a U on Mo or W can also open a gap in a crystal that is really a metal."]}, "run_times": {"relaxation_and_ground_state": ["The learned potential PET-MAD, first guess at the structure, which DFT may not use (9 atoms): 15 s on 4 vCPUs (AMD EPYC).", "Our DFT code, r²SCAN+U+rVV10 single point, 29 runs (spin-polarised): from 6 s (9 atoms, 36 k-points) to 1.8 min (36 atoms, 16 k-points, light settings) on 16 vCPUs, summing to 9.4 min.", "Our DFT code, r²SCAN+U+rVV10 single point, 7 runs (9 atoms, light settings): from 8 s (3×3×3 k-mesh, spin-polarised) to 10 s (4×4×4 k-mesh) on 4 vCPUs (AMD EPYC), summing to 66 s.", "Our DFT code, r²SCAN+U+rVV10 search for the lowest filling of the orbitals, 3 runs (9 atoms, spin-polarised, light settings): from 15 s (12 k-points) to 3.1 min (8 k-points) on 4 vCPUs, summing to 5.7 min.", "Our DFT code, r²SCAN+U+rVV10 relaxation, 13 runs (spin-polarised): from 14 s (9 atoms, 150 k-points, 2 steps) to 2.5 min (18 atoms, 48 k-points, 6 steps) on 16 vCPUs, summing to 13 min.", "Our DFT code, r²SCAN+U+rVV10 single point with band energies, 3 runs (18 atoms, spin-polarised): from 26 s (24 k-points, bands at 16 k-points) to 73 s (90 k-points, bands at 145 k-points) on 16 vCPUs (Intel Xeon), summing to 2.5 min.", "Our DFT code, r²SCAN+U+rVV10+SOC single point with band energies (18 atoms, 24 k-points, bands at 16 k-points): 76 s on 16 vCPUs (Intel Xeon).", "Together these used 7.5 vCPU-hours."]}}